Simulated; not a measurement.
{"title": "Selective deposition: a molecule's loss from a full layer of aniline on hydroxylated wurtzite ZnO(0001), with 5.6 bridging OH per nm², by heat", "notation": "A star marks what is bound to the surface. Where an atom or a bond is called the face's, it may be the layer's.", "scope": "Only a few sorts of loss were searched, and “the by-product” is whatever leaves the layer. The molecule's going back as it came isn't among them. A step that takes a proton of the face's was tried only for a molecule with one nearby. No other isomer of what leaves was searched.", "series": [{"series": "Selective deposition: a molecule's loss from a layer of aniline on each surface, by heat", "what_changes": "the surface"}, {"series": "Selective deposition: a molecule's loss from a layer of each inhibitor on hydroxylated wurtzite ZnO(0001), with 5.6 bridging OH per nm², by heat", "what_changes": "the inhibitor"}], "method": {"slab": "The slab was cut from the bulk crystal, with 4 bilayers, of which the lowest 2 are held. It has one OH for every two top Zn, at places that were sought with the learned potential PET-MAD and ranked in r²SCAN+rVV10. Its back has H on half of the O, which fills its bands. Its pattern was then repeated in a wider cell. It carries a layer of C₆H₆N from aniline, held by N–Zn bonds, in place of some of the face's OH (aniline + OH* → C₆H₆N* + H₂O), with 7 in the cell, or 4.9 per nm². Learned potentials proposed that packing, and it's full by our own criterion. For each sort of loss up to three molecules were tried, from the half that the potential finds better held (or the nearest pairs, for a disulfide), and the easiest is given. A weaker one may go sooner, and the last ones later. For this record DFT relaxed all but the 72 held atoms of the slab's 229 (Zn₆₄C₄₂H₅₁N₇O₆₅), in a periodic cell of 12.90 by 12.90 Å at 120° (1.44 nm²) that is 32.5 Å high.", "dft": "Plane-wave PAW DFT in our DFT code, with a cutoff of 540 eV (around which the plane waves fade out), the Γ point alone, Gaussian smearing of 0.01 eV and a dipole correction. Each gas is one molecule in a box, at the same cutoff. Structures were converged on r²SCAN+rVV10's own forces, to 0.03 eV/Å unless a doubt says otherwise, by our optimiser, in which a learned potential only chooses the next point. Each energy is then a single point with a search for lower electronic states, magnetic ones included. The values in HSE06-D3(BJ), optB88-vdW and rev-vdW-DF2 are such single points on r²SCAN+rVV10's structures, and not those methods' own minima or saddles. VASP 6.6.1 repeated r²SCAN+rVV10's single points, with its own PAW datasets and a cutoff of 600 eV. ωB97M-V was run only where r²SCAN+rVV10 gives the slab a gap of over 1.2 eV in all the states concerned.", "search_for_reactions": "The sorts of reaction were chosen by rule, from the molecule's groups and the face's sites. Each was searched with the potential PET-MAD (PET-MAD-S 1.6, learned from r²SCAN without spin), with D3(BJ) added, from many conformers at a few sites of each kind, by climbing from half-made bonds and by driving them. DFT followed the likeliest paths of the likeliest sorts, going by their tops and by how firmly their products are held. A product is its own path's, and a lower one may lie at another site. A saddle has a negative curvature in DFT, and was followed down on both sides. No barrier was searched for between the layer and a path's own start. A lower path, or another reaction altogether, may exist.", "warnings": "The optimiser's points go through the program's interface for dynamics, which can warn of a trajectory's energy whenever the search jumps to an unrelated structure. A real change of electronic state at a given structure shows against its single point, and is then listed as a doubt.", "states": "All of these are r²SCAN+rVV10's, unless a key names another method. An atom's number is its place in the cell, and a bonded neighbour is any atom within about 1.3 times the sum of the covalent radii, which at a saddle can be a mere contact. Energies count from the surface before the step, with any arriving gas far away. An imaginary wavenumber is from DFT's curvature along a direction that the optimiser's model gave, so its size is a lower limit. A slab's gap and edges are those of the whole thin slab at its k-points, surface states and underside included, so they aren't the material's own. Where a molecule has no bound empty level, its LUMO is a state of its box. The dipole is the whole cell's, and is positive where its positive end is on top. Lists of vibrations hold the other atoms still, and so can give a smaller imaginary one. Positions are those of the molecule and the atoms that hold it, with the vacuum along +z."}, "known_errors": ["This method's transition states missed our check against measurements: r²SCAN+rVV10 put 18 of 19, mostly of small molecules on silicon and metals, lower against the gas than experiments do, and was off by 0.38 eV on average (76% of their mean size, or 3.7 decades in a rate at 250 °C), and rev-vdW-DF2 by 0.30 eV (59%). A second check judged r²SCAN+rVV10's mean errors by pass marks that we fixed beforehand. Its measurements are mostly of small molecules, and its desorptions mostly of weakly bound ones, near 200 K. The 55 free-energy barriers to desorption from metals were 22% off, mostly too high, which passes, but is no better than guessing one value for all (rev-vdW-DF2 was 30% off, mostly too low, and misses). Without Au and Ag r²SCAN+rVV10's error is 32%, which would miss. The 31 on bare oxides and graphite were 18% off, which passes (rev-vdW-DF2 was 29% off, and misses). The 20 prefactors of desorption were 1.5 decades off, mostly too high, which only just passes, but is no better than guessing one value for all. The 16 free-energy barriers to a first reaction on metals were 26% off, mostly too low, which misses (rev-vdW-DF2 was 26% off, mostly too low, and misses). The 14 free-energy barriers to a layer's decomposition on metals were 51% off, mostly too high, which misses, and is no better than guessing one value for all (rev-vdW-DF2 was 50% off, and misses). The worst was four times too high, in a perfect layer that left its fragments no free site, and 3 more layers gave no value. The 10 chances that a precursor reacts at a collision were 4.2 decades off, too high in 8, which misses, and is no better than guessing one value for all (rev-vdW-DF2 was 4.0 decades off, too high in 8, and misses). About half of those references are our estimates from the dose that saturates a face, whereas the calculation is for its best site. The 12 chances that H₂ or CH₄ reacts at a collision with a metal were 1.6 decades off, too high in 12, which passes (rev-vdW-DF2 was 1.0 decades off, too high in 10, and passes). The 43 full layers' densities were 27% off, which misses. On metals the outcome was right for 42 of 43 molecules that react on heating, and 18 of 27 that leave whole, which misses. Another 5 of its slowest cases hadn't ended. No rate was checked for a precursor of Mo, Ru or Hf, on a native oxide, or for any precursor on a layer.", "Outside the rates, energies are electronic ones, extrapolated to no smearing, with no zero-point, thermal or entropy terms and no spin–orbit coupling. They hold for this slab and coverage, and the slab's size wasn't varied for this case.", "The layer is one small, perfect patch, and its neighbours' rearranging adds noise to every energy. A molecule beside a gap, a step or an earlier loss may go much sooner. One that has made further bonds to the face or to its neighbours, which this layer leaves out, may go much later.", "These are calculated steps on ideal slabs, and no forecast of whether or where a film grows, even where the methods agree. A rule that we built on such steps called 22 of 50 published cases of selective deposition rightly (44%), where always saying “no selectivity” gets 25."], "doubts": ["The slab is undoped, so the field of the crystal's spontaneous polarisation isn't screened by carriers.", "The step C₆H₆N* + H* → aniline uses up a cell's 1 remaining acidic H, so by itself it can take at most 1 of its 7 molecules, and only thins the layer.", "Some of these results are doubtful; see the notes after them."], "reactions": [{"sort": "leaving with a proton of the face's", "equation": "C₆H₆N* + H* → aniline", "reacting_bonds": {"where_the_path's_search_began": "with the proton of an OH bonded to three Zn, for the second molecule that was tried", "bonds_to_form": ["H138–N178"], "bonds_to_break": ["O137–H138"], "bonds_free_to_break_or_stay": ["N178–Zn129", "N178–Zn135"]}, "outcome": "One saddle was found on the path.", "doubts": ["Some of these results are doubtful; see the notes after them."], "values": [{"quantity": "energy of the highest saddle, from the surface before it", "eV": {"r²SCAN+rVV10": 1.29, "HSE06-D3(BJ)": 1.29, "optB88-vdW": 1.12, "rev-vdW-DF2": 1.08, "r²SCAN+rVV10 in VASP": 1.28}, "agreement": "The slab's 4 methods with dispersion agree on the sign, and span 0.21 eV, or 16% of r²SCAN+rVV10's value."}, {"quantity": "reaction energy with all the products on the surface, from the surface before it", "eV": {"r²SCAN+rVV10": 1.02, "HSE06-D3(BJ)": 1.03, "optB88-vdW": 0.83, "rev-vdW-DF2": 0.82, "r²SCAN+rVV10 in VASP": 1.01}, "agreement": "The slab's 4 methods with dispersion agree on the sign, and span 0.21 eV, or 21% of r²SCAN+rVV10's value."}, {"quantity": "reaction energy with the by-product in the gas, from the surface before it", "eV": {"r²SCAN+rVV10": 1.51, "HSE06-D3(BJ)": 1.57, "optB88-vdW": 1.45, "rev-vdW-DF2": 1.18, "r²SCAN+rVV10 in VASP": 1.52}, "agreement": "The slab's 4 methods with dispersion agree on the sign, and span 0.39 eV, or 26% of r²SCAN+rVV10's value."}, {"quantity": "desorption energy of the by-product, which includes the surface's relaxation afterwards, with no barrier searched for", "eV": {"r²SCAN+rVV10": 0.49, "HSE06-D3(BJ)": 0.54, "optB88-vdW": 0.61, "rev-vdW-DF2": 0.36, "r²SCAN+rVV10 in VASP": 0.51}, "agreement": "The slab's 4 methods with dispersion agree on the sign, and span 0.25 eV, or 51% of r²SCAN+rVV10's value."}], "states": [{"state": "the path's start", "is": "a minimum", "energy_eV": 1.05, "lengths_Å": {"H138–N178": 1.84, "O137–H138": 0.99, "N178–Zn129": 1.93, "N178–Zn135": 4.13}, "other_bonds_since_the_reactants": "Zn136–O137 parted"}, {"state": "the saddle", "is": "a saddle", "energy_eV": 1.29, "lengths_Å": {"H138–N178": 1.3, "O137–H138": 1.24, "N178–Zn129": 2.01, "N178–Zn135": 4.15}, "angles_deg": {"O137–H138–N178": 167, "Zn129–N178–H138": 105, "Zn135–N178–H138": 90}, "imaginary_wavenumber_per_cm": 1035, "bonded_neighbours_Å": {"Zn129": "O105 1.96, O115 1.99, O113 2.03, N178 2.01", "Zn135": "O119 1.90, O113 1.91, O111 1.93", "O137": "H138 1.24, Zn124 1.98, Zn126 1.98", "H138": "O137 1.24, N178 1.30", "N178": "H185 1.02, H138 1.30, C179 1.43, Zn129 2.01"}, "bader_charges_e": {"Zn129": 1.25, "Zn135": 1.24, "O137": -1.24, "H138": 0.54, "N178": -1.23}, "gap_eV": {"r²SCAN+rVV10": 0.13, "HSE06-D3(BJ)": 0.84}, "dipole_e_Å": -0.77}, {"state": "the path's end", "is": "a minimum", "energy_eV": 1.02, "lengths_Å": {"H138–N178": 1.04, "O137–H138": 1.86, "N178–Zn129": 2.06, "N178–Zn135": 4.1}, "bonded_neighbours_Å": {"Zn129": "O105 1.94, O115 1.97, O113 1.98, N178 2.06", "Zn135": "O119 1.90, O113 1.92, O111 1.93", "O137": "Zn126 1.97, Zn124 1.98, Zn136 2.03", "H138": "N178 1.04", "N178": "H185 1.02, H138 1.04, C179 1.45, Zn129 2.06"}, "bader_charges_e": {"Zn129": 1.26, "Zn135": 1.24, "O137": -1.24, "H138": 0.46, "N178": -1.18}, "gap_eV": {"r²SCAN+rVV10": 0.34, "HSE06-D3(BJ)": 1.07}, "dipole_e_Å": -0.65}, {"state": "the surface after the step", "is": "a minimum", "bonded_neighbours_Å": {"Zn129": "O105 1.87, O115 1.91, O113 1.91", "Zn135": "O119 1.93, O111 1.95, O113 1.99, C158 2.28", "O137": "Zn126 1.94, Zn124 1.96, Zn136 2.00"}, "bader_charges_e": {"Zn129": 1.24, "Zn135": 1.24, "O137": -1.21}, "gap_eV": {"r²SCAN+rVV10": 0.6, "HSE06-D3(BJ)": 1.37}, "band_edges_from_the_vacuum_eV": {"r²SCAN+rVV10": {"highest_filled": -4.56, "lowest_empty": -3.96}, "HSE06-D3(BJ)": {"highest_filled": -4.93, "lowest_empty": -3.56}}, "dipole_e_Å": -0.65, "other_bonds_since_the_reactants": "Zn135–C158 formed"}, {"state": "the leaving gas", "is": "a molecule of C₆H₇N", "lengths_Å": {"H138–N178": 1.01}, "bonded_neighbours_Å": {"H138": "N178 1.01", "N178": "H185 1.01, H138 1.01, C179 1.39"}, "bader_charges_e": {"H138": 0.39, "N178": -1.15}, "homo_lumo_gap_eV": {"r²SCAN+rVV10": 4.29, "HSE06-D3(BJ)": 5.05}}], "vibrations_at_its_top": {"method": "r²SCAN+rVV10, harmonic, with imaginary wavenumbers written as negative", "moving_atoms": "C6H7NOZn", "zero_point_energy_less_the_reactants_eV": -0.12, "wavenumbers_per_cm": [3396, 3213, 3175, 3168, 3147, 3097, 1636, 1623, 1556, 1521, 1480, 1439, 1373, 1346, 1256, 1247, 1191, 1175, 1098, 1051, 1022, 997, 974, 900, 849, 829, 776, 724, 706, 642, 609, 567, 511, 455, 446, 417, 378, 287, 252, 205, 200, 170, 131, 120, 108, 70, 45, -1034]}, "positions_Å": {"the saddle": "O105 -1.42 6.38 14.53; O111 -0.13 3.60 14.99; O113 1.65 6.61 14.97; O115 -0.10 9.24 14.94; O119 3.02 3.71 14.61; Zn124 -1.81 4.61 15.34; Zn126 -3.19 7.12 15.19; Zn129 -0.12 7.38 15.62; Zn135 1.46 4.70 15.05; O137 -3.00 5.66 16.52; H138 -2.07 6.28 17.05; N178 -1.07 7.06 17.35; C179 -0.39 6.63 18.53; C180 0.98 6.45 18.55; C181 1.63 6.08 19.72; C182 0.91 5.90 20.89; C183 -0.47 6.06 20.87; C184 -1.12 6.42 19.70; H185 -1.62 7.89 17.61; H186 1.56 6.65 17.64; H187 2.70 5.93 19.71; H188 1.42 5.61 21.80; H189 -1.05 5.91 21.78; H190 -2.19 6.59 19.69", "the surface after the step": "O105 -1.48 6.39 14.69; O111 -0.18 3.62 15.04; O113 1.70 6.55 14.90; O115 -0.13 9.31 14.81; O119 3.01 3.72 14.57; Zn124 -1.89 4.60 15.51; Zn126 -3.27 7.11 15.42; Zn129 0.02 7.43 15.11; Zn135 1.48 4.62 15.33; Zn136 -4.78 4.71 15.46; O137 -3.29 5.51 16.53; C158 2.27 4.68 17.47"}, "notes_on_the_results": {"doubts": ["The path's start lies 1.05 eV above the surface before the step. No path up to it was converged, so a higher saddle may lie there."]}}], "rates": {"about": "Rates are by transition-state theory, from each named method's energies on r²SCAN+rVV10's structures, with a value for each temperature. The spread is the range of the methods' logarithms. rev-vdW-DF2 and optB88-vdW are close kin, so their agreement shows little. Gases are ideal, with their translation, rigid rotation, symmetry number and spin. Calculated vibrations are r²SCAN+rVV10's harmonic ones, of the whole molecule and of the surface's light atoms that it engages. A small imaginary one counts as real, and any under 50 cm⁻¹ is raised to that. Every site is taken to cover 0.2 nm², to match the calculated one, to ignore its neighbours and to trap each molecule that strikes it while it's empty. Desorption follows from that by detailed balance. “At once” marks a constant over kT/h, about 10¹³ s⁻¹, where this theory fails and no spread is given. A reaction's rate is how fast an unreacted site is converted for good, if that were its only reaction. A layer's group that leaves as a molecule counts as lost only once it's in the gas. Tunnelling, other conformers and a weakly bound molecule's free gliding are left out, so the spread isn't the whole error. These are single steps on an ideal face, and not rates of growth.", "celsius": [150, 250, 350, 450], "reactions": [{"equation": "C₆H₆N* + H* → aniline", "vibrations": "calculated", "over_its_transition_state": {"log10_prefactor_per_second_at_250_C": 13.4, "arrhenius_activation_energy_eV_at_250_C": {"r²SCAN+rVV10": 1.18, "rev-vdW-DF2": 0.98, "optB88-vdW": 1.02, "HSE06-D3(BJ)": 1.19}, "log10_rate_constant_per_second": {"r²SCAN+rVV10": [-0.7, 2.0, 3.8, 5.1], "rev-vdW-DF2": [1.7, 4.0, 5.5, 6.6], "optB88-vdW": [1.3, 3.6, 5.2, 6.3], "HSE06-D3(BJ)": [-0.8, 1.9, 3.8, 5.1], "spread": [2.5, 2.1, 1.7, 1.5]}}, "log10_reverse_rate_constant_per_second": {"r²SCAN+rVV10": [11.6, 11.9, 12.1, 12.3], "rev-vdW-DF2": [11.7, 12.0, 12.2, 12.3], "optB88-vdW": [11.4, 11.7, 12.0, 12.2], "HSE06-D3(BJ)": [11.6, 11.9, 12.2, 12.3], "spread": [0.3, 0.3, 0.2, 0.1]}, "desorption_of_its_by_product": {"log10_rate_constant_per_second": {"r²SCAN+rVV10": ["at once", "at once", "at once", "at once"], "rev-vdW-DF2": ["at once", "at once", "at once", "at once"], "optB88-vdW": [12.4, "at once", "at once", "at once"], "HSE06-D3(BJ)": ["at once", "at once", "at once", "at once"]}}, "log10_rate_per_site_per_second": {"r²SCAN+rVV10": [-0.7, 2.0, 3.8, 5.1], "rev-vdW-DF2": [1.7, 4.0, 5.5, 6.6], "optB88-vdW": [1.3, 3.6, 5.2, 6.3], "HSE06-D3(BJ)": [-0.8, 1.9, 3.8, 5.1], "spread": [2.5, 2.1, 1.7, 1.5]}}]}, "notes_on_the_results": {"doubts": ["The layer is crowded, in that its weakest molecule gains 0.6 eV less than a lone one in r²SCAN+rVV10. Any one molecule's loss can relieve that, so a fast loss may only thin the layer."]}, "run_times": ["r²SCAN+rVV10 relaxation in our DFT code, with the learned potential PET-MAD choosing the steps, 2 runs (215 to 229 atoms): 85 to 456 s each on 16 vCPUs (AMD EPYC, Intel Xeon).", "r²SCAN+rVV10 single point in our DFT code, with a search for lower electronic states, 6 runs (215 to 229 atoms): 179 to 596 s each on 16 vCPUs (AMD EPYC, Intel Xeon).", "search for the step's paths with the learned potential PET-MAD and D3(BJ) (229 atoms): 5,857 s on 32 vCPUs (Intel Xeon).", "r²SCAN+rVV10 search for saddles and their ends in our DFT code, with the learned potential PET-MAD choosing the steps (229 atoms): 1,227 s on 16 vCPUs (Intel Xeon).", "r²SCAN+rVV10 relaxation of a molecule in our DFT code, with the learned potential PET-MAD choosing the steps (14 atoms): 24 s on 8 vCPUs (AMD EPYC).", "r²SCAN+rVV10 single point of a molecule in our DFT code, with a search for lower electronic states (14 atoms): 40 s on 8 vCPUs (AMD EPYC).", "rev-vdW-DF2 single point of a molecule in our DFT code, with a search for lower electronic states (14 atoms): 24 s on 8 vCPUs (AMD EPYC).", "optB88-vdW single point of a molecule in our DFT code, with a search for lower electronic states (14 atoms): 25 s on 8 vCPUs (AMD EPYC).", "HSE06-D3(BJ) single point of a molecule in our DFT code, with a search for lower electronic states (14 atoms): 34 s on 8 vCPUs (AMD EPYC).", "rev-vdW-DF2 single point in our DFT code, with a search for lower electronic states (229 atoms): 86 s on 16 vCPUs (AMD EPYC).", "optB88-vdW single point in our DFT code, with a search for lower electronic states (229 atoms): 134 s on 16 vCPUs (Intel Xeon).", "HSE06-D3(BJ) single point in our DFT code, with a search for lower electronic states (229 atoms): 435 s on 16 vCPUs (AMD EPYC).", "rev-vdW-DF2 single points on 3 structures in our DFT code, with a search for lower electronic states (229 atoms): 333 s on 16 vCPUs (AMD EPYC).", "optB88-vdW single points on 3 structures in our DFT code, with a search for lower electronic states (229 atoms): 373 s on 16 vCPUs (AMD EPYC).", "HSE06-D3(BJ) single points on 3 structures in our DFT code, with a search for lower electronic states (229 atoms): 1,468 s on 16 vCPUs (AMD EPYC).", "r²SCAN+rVV10 force constants by finite differences in our DFT code, 9 runs (215 to 229 atoms): 105 to 1,806 s each on 16 vCPUs (AMD EPYC, Intel Xeon).", "r²SCAN+rVV10 force constants by finite differences in our DFT code (14 atoms): 537 s on 8 vCPUs (Intel Xeon)."]}